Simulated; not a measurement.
{"step": "Ir(acac)(CO)2* → Ir(CH3C(O)CC(CH3)O)(CO)2* + H*", "covered_by": "Si*, 4 in the cell, or 2.2 a nm²", "abbreviations": {"acac": "acetylacetonate, C5H7O2"}, "face": "Ir(211)", "about": "Part of a network of reactions for the thermal atomic layer deposition of Ir on itself. The slab was cut from the crystal at rev-vdW-DF2's lattice (a = 3.859 Å), and is 8.5 Å thick, with its lowest 50% of atoms held. It has (111) terraces three atoms wide, between (100) steps. In rev-vdW-DF2's tests of this slab with Cl, CO and an adatom, a finer k-mesh than the energies' moved an energy of adsorption by up to 0.008 eV (0.4%), a wider cell (where the site was the same) by 0.009 eV (0.5%), and more held layers by 0.02 eV (1.2%), where the percentages are of those energies' mean size.", "method": "Plane-wave PAW DFT in our DFT code. rev-vdW-DF2 made the structures and vibrations, from starts that learned potentials proposed, and r²SCAN+rVV10, optB88-vdW and RPBE are single points on those structures. optB88-vdW is close kin to rev-vdW-DF2, so their agreement shows little. RPBE has no dispersion, so it binds large fragments too weakly, to the slab and to each other. A star marks what is adsorbed. Energies are electronic, with no zero-point energy unless they say so. PET-MAD ran with D3 dispersion. The slab is Ir120, with its lowest 60 atoms held, in a cell of 1.82 nm² by 25 Å, with a dipole correction. Its k-mesh is 2×2 shifted for structures and 2×2 shifted for energies, which are extrapolated from a Gaussian smearing of 0.2 eV. Each energy had a search for lower electronic states. rev-vdW-DF2's also tested for a magnet, and the other methods have spin only where it found one. In a bond or a structure the slab's atoms are marked (s) and the layer's (l), and z is from the slab's highest atom under the layer alone. Atoms count as bonded within 1.22 times the sum of their covalent radii plus 0.1 Å, and hollows of different stacking aren't told apart. Wavenumbers are with the slab held still, so by the reduced mass the stretch of a bond to one of its atoms is too low, by up to about half where that atom is much the lighter. The layer is held still too, so the stretch of a heavy atom's bond to one of its light atoms can be several times too low. The layer serves as the surface. Its atoms stay near their places in the lowest arrangement found in which all touch the slab, and none of the slab's moves by over about 1.8 Å. Each energy is taken against that layer alone. Whatever the equation names is added to the whole layer. Whether such a layer would form, or last at a process's temperature, isn't tested here. Each reactant and product is at its lowest found, in a cell of its own with the whole layer.", "the_layer_alone_in_rev-vdW-DF2": {"copies_by_their_bonds": {"Si to 5 Ir": 4}}, "search": "The learned potential PET-MAD began 18 scans and 40 guesses with the bonds half made, and refined the lowest. DFT tried 2 of its lowest paths, and a lower one may exist. Moves between sites are taken to be faster than the step.", "known_errors": ["Against 15 barriers of small molecules on Ru, Rh, Ir and NiAl, derived from measurements (three are those of functionals that match molecular beams, one of them RPBE), the mean absolute error was 0.41 eV (46% of the mean size) in rev-vdW-DF2, 0.50 (55%) in r²SCAN+rVV10, 0.35 (39%) in optB88-vdW and 0.16 (18%) in RPBE. On average rev-vdW-DF2 put the 7 from the gas 0.56 eV (77%) too low, the 5 splittings on the surface 0.29 eV (31%) too low and the 3 recombinations 0.28 eV (22%) too high. In rev-vdW-DF2, 29 differences between them of over 0.2 eV (0.87 on average) were 58% off, and 86% had the right sign. So rev-vdW-DF2 missed our pass mark (0.2 eV and 25%, with differences under 50% off and 85% right in sign). RPBE met it. Trends between faces are barely tested. No measured case had a halogen, a precursor or a large ligand, or was on Mo or a silicide.", "In all 26 whole reactions that were checked against tabulated enthalpies (of metal halides, carbonyls and RuO₄), all four methods put the way from the gaseous precursor to the film too far uphill, by a mean 1.6 to 1.9 eV a molecule (47% to 57% of the mean size). Their spread doesn't show this error, and how it's shared among the steps is unknown.", "That check is of clean faces. Among spectators only two values were checked, water's binding among O on Ru and CO's barrier to burning among O on Rh (with 0.44 of a layer, against the measured 0.5), and the mean absolute error was 0.18 eV (20% of the mean size) in rev-vdW-DF2, 0.33 (37%) in r²SCAN+rVV10, 0.18 (21%) in optB88-vdW and 0.27 (30%) in RPBE. These are too few for a pass.", "A lower arrangement may exist. A fragment that is no step's reactant has seldom had such a start.", "Of 161 random states and tops on covered faces, a search twice as long from another seed found one lower by over 0.1 eV for 29 (18%), by 1.12 eV at most, and only a higher one for 25. It found one for 1 of the 2 that had none.", "In 14 random cases with no spin in the narrower cells, VASP's r²SCAN+rVV10 gave the saddles' heights over their two ends within 0.008 eV of this program's on average (1.0% of their mean size), and 0.04 eV at worst."], "outcome": "The top is a saddle that was converged on DFT's forces, with a negative curvature along its mode. DFT relaxations from its two sides gave the structures before and after it. Those could stop at 0.05 eV/Å, so either may be a shelf and no true minimum.", "top_above_the_reactants_eV": {"covered": {"rev-vdW-DF2": 0.7, "r²SCAN+rVV10": 0.72, "optB88-vdW": 0.75, "RPBE": 0.34, "range": "0.41 eV, 65% of their mean size (0.05 eV without RPBE)"}, "clean": {"rev-vdW-DF2": 1.04, "r²SCAN+rVV10": 1.1, "optB88-vdW": 1.12, "RPBE": 0.93}}, "top_above_the_free_molecule_eV": {"covered": {"rev-vdW-DF2": -2.68, "r²SCAN+rVV10": -3.32, "optB88-vdW": -2.56, "RPBE": -0.59, "range": "2.73 eV, 119% of their mean size (0.76 eV without RPBE)", "signs": "agree"}, "clean": {"rev-vdW-DF2": -3.32, "r²SCAN+rVV10": -3.99, "optB88-vdW": -3.12, "RPBE": -1.04}}, "rise_of_the_top_from_the_clean_face_eV": {"rev-vdW-DF2": 0.64, "r²SCAN+rVV10": 0.67, "optB88-vdW": 0.56, "RPBE": 0.46, "range": "0.21 eV, 36% of their mean size (0.11 eV without RPBE)", "signs": "agree"}, "rates": {"about": "By transition-state theory, at kT/h over the highest in free energy of the top and the two sides, with no tunnelling, diffusion or count of equivalent paths. Where two fragments meet, a constant is per site, and is to be multiplied by both coverages. The adsorbate's atoms vibrate harmonically on a rigid slab, with imaginary modes and those under 50 cm⁻¹ raised to that, which understates the entropy of what is loosely bound. They leave out the layer's own vibrations and the entropy of its arrangements. The products apart have no energy here, so no rise to them is counted.", "°C": [200, 300, 400], "forward": {"rev-vdW-DF2_zero_point_change_to_the_top_eV": -0.19, "rev-vdW-DF2_prefactor_over_the_top_at_300_°C_per_s": "2.7e+14", "log10_rate_constant_per_s": {"rev-vdW-DF2": [8.8, 9.9, 10.7], "r²SCAN+rVV10": [8.6, 9.8, 10.6], "optB88-vdW": [8.3, 9.5, 10.3], "RPBE": [12.6, 13.1, 13.1], "range": [4.3, 3.6, 2.8], "range_without_RPBE": [0.5, 0.4, 0.4]}}, "from_the_gas": {"about": "Of an ideal gas that is trapped at every collision, and then either leaves or takes this step, on 15 sites a nm².", "collisions_per_site_and_s_at_10_Pa": [4300.0, 3900.0, 3600.0], "log10_chance_per_collision": {"rev-vdW-DF2": [0.0, 0.0, 0.0], "r²SCAN+rVV10": [0.0, 0.0, 0.0], "optB88-vdW": [0.0, 0.0, 0.0], "RPBE": [0.0, 0.0, -0.3], "range": [0.0, 0.0, 0.3], "range_without_RPBE": [0.0, 0.0, 0.0]}}}, "in_rev-vdW-DF2": {"apart": {"Ir(acac)(CO)2*": "Ir to 2 Ir and 1 Si; C to 1 Ir (×3); O to 1 Ir; O to 1 Si"}, "along_the_path": {"before": {"eV_against_the_top_on_the_structures_mesh": -0.18, "parting_C8–H9_Å": 1.16, "bonded": "Ir to 2 Ir and 1 Si; C to 2 Ir; H to 1 Ir; C to 1 Ir"}, "top": {"eV_against_the_top_on_the_structures_mesh": 0.0, "parting_C8–H9_Å": 1.5, "bonded": "Ir to 2 Ir and 1 Si; C to 2 Ir; H to 1 Ir; C to 1 Ir"}, "after": {"eV_against_the_top_on_the_structures_mesh": -0.77, "parting_C8–H9_Å": 2.7, "bonded": "Ir to 2 Ir and 1 Si; C to 2 Ir; H to 2 Ir; C to 1 Ir"}}, "at_the_top": {"bonds_to_the_slab_Å": {"Ir1–Si(l)": [2.28], "Ir1–Ir(s)": [2.74, 2.76], "C8–Ir(s)": [2.14, 2.18], "H9–Ir(s)": [1.67], "C18–Ir(s)": [1.94]}, "own_bonds_Å": {"C2–C6": 1.5, "Ir1–O7": 2.29, "C6–O7": 1.25, "C6–C8": 1.51, "C8–C10": 1.48, "C10–C11": 1.49, "Ir1–O15": 2.13, "C10–O15": 1.26, "Ir1–C16": 1.88, "C16–O17": 1.15, "Ir1–C18": 2.15, "C18–O19": 1.18}, "bader_charge_e": -0.57, "bader_charges_e": {"Ir1": 0.17, "C2": 0.0, "C6": 0.86, "O7": -1.07, "C8": -0.25, "C10": 0.83, "C11": -0.0, "O15": -1.05, "C16": 0.97, "O17": -1.09, "C18": 0.81, "O19": -1.08}, "work_function_eV": {"the_layer_alone": 5.41, "with_it": 5.12}, "wavenumbers_cm-1": "804i 24 51 54 60 70 82 86 96 116 136 146 148 181 186 213 235 272 338 372 395 451 459 471 477 484 498 526 563 606 625 660 834 884 957 978 985 1000 1167 1218 1323 1326 1375 1383 1399 1402 1472 1520 1824 1920 2007 2885 2917 2970 2988 3055 3055", "structure_Å": "Ir1 0.00 0.00 2.26; C2 -3.74 2.23 2.79; H3 -4.33 1.41 3.22; H4 -3.75 3.09 3.48; H5 -4.17 2.57 1.84; C6 -2.32 1.78 2.61; O7 -1.91 0.80 3.26; C8 -1.37 2.59 1.75; H9 -2.09 3.90 1.71; C10 -0.10 2.88 2.45; C11 0.38 4.28 2.67; H12 1.19 4.28 3.41; H13 -0.44 4.95 2.96; H14 0.77 4.66 1.71; O15 0.62 1.94 2.89; C16 1.07 -0.90 3.52; O17 1.79 -1.49 4.20; C18 -1.21 -1.76 2.00; O19 -1.83 -2.30 2.85; Ir(s) -1.24 1.16 0.11; Ir(s) -0.71 -1.61 0.14; Si(l) 1.39 0.15 0.46; Ir(s) -1.84 3.81 0.06"}}, "notes": ["Ir(acac)(CO)2* is bound differently on the clean face (Ir to 5 Ir; C to 1 Ir (×3); O to 1 Ir), so the two faces' values are of unlike states.", "The two faces' tops are bound in unlike ways, so their difference includes a change of path."], "run_times": ["a search for a fragment's layers with the learned potential PET-MAD (163 atoms): 6,478 s on 16 vCPUs (Intel Xeon).", "anneals by molecular dynamics, and relaxations with a learned potential, and not DFT (124 atoms): 104 s on one shared H100.", "relaxations with a learned potential, and not DFT (124 atoms): 1 s on one shared H100.", "rev-vdW-DF2 relaxation of a slab in our DFT code, 4 runs (124 atoms): 180 to 210 s each on 16 vCPUs (AMD EPYC, Intel Xeon).", "rev-vdW-DF2 single point on a slab in our DFT code, with a search for lower electronic states, 3 runs (124 to 143 atoms): 126 to 836 s each on 16 vCPUs (AMD EPYC, Intel Xeon).", "a search for a fragment's poses with the learned potential PET-MAD (143 atoms): 3,801 s on 16 vCPUs (AMD EPYC).", "a search for a step's saddles with the learned potential PET-MAD (143 atoms): 1,189 s on 16 vCPUs (AMD EPYC).", "rev-vdW-DF2 search for a saddle and its ends in our DFT code, with the learned potential PET-MAD choosing the steps (143 atoms): 1,866 s on 16 vCPUs (AMD EPYC).", "r²SCAN+rVV10 single point on a slab in our DFT code, with a search for lower electronic states, 2 runs (124 to 143 atoms): 330 to 791 s each on 16 vCPUs (Intel Xeon).", "optB88-vdW single point on a slab in our DFT code, with a search for lower electronic states, 2 runs (124 to 143 atoms): 81 to 148 s each on 16 vCPUs (AMD EPYC, Intel Xeon).", "RPBE single point on a slab in our DFT code, with a search for lower electronic states, 2 runs (124 to 143 atoms): 83 to 119 s each on 16 vCPUs (AMD EPYC, Intel Xeon).", "rev-vdW-DF2 force constants of an adsorbate by finite differences in our DFT code, 4 runs (143 atoms): 1,201 to 2,680 s each on 16 vCPUs (AMD EPYC, Intel Xeon)."]}